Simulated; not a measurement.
{"fragment": "CH3CNHCH", "formula": "C3H5N", "face": "Ir(111)", "about": "Part of a network of reactions for the thermal atomic layer deposition of Ir on itself. The slab was cut from the crystal at rev-vdW-DF2's lattice (a = 3.859 Å), and is 11.1 Å thick, with its lowest 67% of atoms held. In rev-vdW-DF2's tests of this slab with Cl, CO and an adatom, a finer k-mesh than the energies' moved an energy of adsorption by up to 0.02 eV (1.0%), a wider cell (where the site was the same) by 0.05 eV (2.3%), and more held layers by 0.06 eV (2.9%), where the percentages are of those energies' mean size.", "method": "Plane-wave PAW DFT. rev-vdW-DF2 made the structures and vibrations, from starts that learned potentials proposed, and r²SCAN+rVV10, optB88-vdW and RPBE are single points on those structures. optB88-vdW is close kin to rev-vdW-DF2, so their agreement shows little, and RPBE has no dispersion, so it binds large fragments too weakly. A star marks what is adsorbed. Each fragment is alone in its cell on a clean face, where a film that grows is crowded and rough. Energies are electronic, with no zero-point energy unless they say so. The slab is Ir96, with its lowest 64 atoms held, in a cell of 1.03 nm² by 27.5 Å, with a dipole correction. Its k-mesh is 2×2 shifted for structures and 3×3 shifted for energies, which are extrapolated from a Gaussian smearing of 0.2 eV. Each energy had a search for lower electronic states. rev-vdW-DF2's also tested for a magnet, and the other methods have spin only where it found one. Free molecules and solids were relaxed in rev-vdW-DF2 too, in cells and meshes of their own, and each method has one cutoff for them and the slab. Atoms count as bonded within 1.22 times the sum of their covalent radii plus 0.1 Å, and hollows of different stacking aren't told apart. Wavenumbers are with the slab held still, so by the reduced mass the stretch of a bond to one of its atoms is too low, by up to about half where that atom is much the lighter.", "search": "The learned potential PET-MAD relaxed 112 starts, which were made by docking it at random sites. It then tried 64 changes to the lowest. Another learned potential relaxed 144 more starts. DFT relaxed 3 of the proposed structures.", "known_errors": ["Against 9 binding energies of H, O and small molecules on Ru, Rh and Ir, derived from measurements, the mean absolute error was 0.33 eV (29% of the mean size) in rev-vdW-DF2, 0.49 (43%) in r²SCAN+rVV10, 0.33 (29%) in optB88-vdW and 0.29 (25%) in RPBE. In rev-vdW-DF2, all of them were too strong. RPBE's error is mostly that of NH₃ and two alkanes, which it binds too weakly or not at all. In rev-vdW-DF2, 7 differences between them of over 0.2 eV (0.61 on average) were 25% off, and 100% had the right sign. So rev-vdW-DF2 missed our pass mark (0.2 eV and 25%, with differences under 50% off and 85% right in sign). Trends between faces are barely tested. No measured case had a halogen, a precursor or a large ligand, or was on Mo or a compound.", "A random 75 early fragments were searched again, about three times as hard and from another seed. In rev-vdW-DF2 that found a state over 0.1 eV lower (3% of a mean formation energy) in 6 of them, by at most 0.8 eV. The larger ones among them had had about 50 to 65 starts on PET-MAD, where later ones have 112."], "first_starts_that_became_something_else_on_PET-MAD": {"CH3CHNHC*": 2}, "formation_energy_eV": {"reaction": "3 CH4(g) + NH3(g) → CH3CNHCH* + 5 H2(g)", "rev-vdW-DF2": 1.95, "r²SCAN+rVV10": 2.16, "optB88-vdW": 1.99, "RPBE": 3.44, "range": "1.49 eV, 62% of their mean size (0.21 eV without RPBE)", "signs": "agree"}, "in_rev-vdW-DF2": {"bonded": "C to 2 Ir; C to 1 Ir", "bonds_to_the_slab_Å": {"C1–Ir(s)": [2.09, 2.1], "C5–Ir(s)": [1.96]}, "own_bonds_Å": {"C1–H2": 1.1, "C1–N3": 1.43, "N3–H4": 1.02, "N3–C5": 1.33, "C5–C6": 1.49, "C6–H7": 1.1, "C6–H8": 1.1, "C6–H9": 1.1}, "bader_charge_e": -0.04, "bader_charges_e": {"C1": 0.12, "H2": 0.04, "N3": -1.14, "H4": 0.39, "C5": 0.44, "C6": 0.02, "H7": 0.05, "H8": -0.0, "H9": 0.05}, "work_function_eV": {"clean": 5.75, "with_it": 4.43}, "d_band_centre_of_the_bonded_atoms_when_clean_eV": -2.13, "largest_move_of_a_slab_atom_Å": 0.16, "wavenumbers_cm-1": "81 143 157 225 280 395 449 454 564 627 647 816 937 980 1041 1112 1255 1320 1341 1390 1423 1486 2915 2978 2979 2990 3374", "poses_and_their_eV_above_it_on_the_structures_mesh": [["C to 2 Ir; C to 1 Ir", 0.0], ["C to 1 Ir; C to 2 Ir", 0.26], ["C to 1 Ir (×2)", 0.31]], "structure_Å": "C1 0.00 0.00 1.72; H2 0.00 -0.91 2.33; N3 0.00 1.14 2.58; H4 -0.01 0.97 3.59; C5 0.00 2.38 2.10; C6 -0.01 3.49 3.10; H7 -0.89 4.12 2.94; H8 0.01 3.13 4.14; H9 0.87 4.14 2.93; Ir(s) -1.36 0.06 0.12; Ir(s) 1.35 0.06 0.12; Ir(s) -0.01 2.52 0.15"}, "run_times": ["a search for a fragment's poses with the learned potential PET-MAD (105 atoms): 1,096 s on 16 vCPUs (Intel Xeon).", "relaxations with a learned potential, and not DFT (105 atoms): 35 s on one shared H100.", "rev-vdW-DF2 relaxation of a slab, 4 runs (96 to 105 atoms): 58 to 309 s each on 16 vCPUs (AMD EPYC, Intel Xeon).", "rev-vdW-DF2 single point on a slab, with a search for lower electronic states, 3 runs (96 to 105 atoms): 30 to 1,048 s each on 16 vCPUs (AMD EPYC, Intel Xeon).", "r²SCAN+rVV10 single point on a slab, with a search for lower electronic states, 2 runs (96 to 105 atoms): 206 to 949 s each on 16 vCPUs (AMD EPYC, Intel Xeon).", "optB88-vdW single point on a slab, with a search for lower electronic states, 2 runs (96 to 105 atoms): 52 to 157 s each on 16 vCPUs (AMD EPYC, Intel Xeon).", "RPBE single point on a slab, with a search for lower electronic states, 2 runs (96 to 105 atoms): 39 to 57 s each on 16 vCPUs (AMD EPYC).", "rev-vdW-DF2 force constants of an adsorbate by finite differences in the DFT code, 2 runs (105 atoms): 565 to 714 s each on 16 vCPUs (AMD EPYC)."]}